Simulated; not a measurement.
{"title": "PH₃(g) → PH₂* + H*, at two bonded surface atoms (bare Si and bare Si) on otherwise H-covered Si(110)", "sort": "dissociative adsorption", "process": "epitaxy on Si from the vapour, or its doping, pretreatment or contamination", "equation": "PH₃(g) → PH₂* + H*", "surface": "H-covered Si(110): unreconstructed. Each dangling bond bears H, except at the reacting site. The site is two bonded surface atoms (Si and Si), which are bare. What it costs to uncover a site isn't counted. In the equation, * marks a group on the surface.", "molecules": ["phosphine"], "series": [{"series": "dissociative adsorption, as the reaction changes (crystal: Si; face: (110); cover of the other sites: H; at two bonded surface atoms (bare Si and bare Si))", "what_changes": "the reaction", "here": "PH₃(g) → PH₂* + H*"}, {"series": "dissociative adsorption, as the face changes (reaction: PH₃(g) → PH₂* + H*; crystal: Si; cover of the other sites: H)", "what_changes": "the face", "here": "(110), at two bonded surface atoms (bare Si and bare Si)"}, {"series": "dissociative adsorption, as the crystal changes (reaction: PH₃(g) → PH₂* + H*; face: (110); cover of the other sites: H; site: two bonded surface atoms)", "what_changes": "the crystal", "here": "Si, at two bonded surface atoms (bare Si and bare Si)"}, {"series": "dissociative adsorption, as the site changes (reaction: PH₃(g) → PH₂* + H*; crystal: Si; face: (110); cover of the other sites: H)", "what_changes": "the site", "here": "at two bonded surface atoms (bare Si and bare Si)"}, {"series": "dissociative adsorption, as the site's atoms change (reaction: PH₃(g) → PH₂* + H*; crystal: Si; face: (110); cover of the other sites: H; site: two bonded surface atoms)", "what_changes": "the site's atoms", "here": "at two bonded surface atoms (bare Si and bare Si)"}], "method": {"slab": "The slab has 5 atomic layers, and was built at the bulk's r²SCAN+rVV10 lattice constants. Its lowest layer is held, as is the underside's ending of H. The top's reconstruction and cover were chosen, and weren't tested against others. For this record DFT relaxed all but the 24 held atoms of the slab's 82 (Si₆₀H₂₂), in a periodic cell of 11.53 by 10.87 Å at 90° (1.25 nm²) that is 25 Å high.", "dft": "Plane-wave PAW DFT in our DFT code, with a cutoff of 510 eV (around which the plane waves fade out), a 2×2 mesh of k-points shifted from Γ by 0.5 and 0.5 of a step, Gaussian smearing of 0.02 eV and a dipole correction. Each gas is one molecule in a box, at the same cutoff. Structures were converged on r²SCAN+rVV10's own forces, to 0.03 eV/Å unless a doubt says otherwise, by our optimiser, in which a learned potential only chooses the next point. Each energy is then a single point with a search for lower electronic states, magnetic ones included. The values in HSE06-D3(BJ), rev-vdW-DF2 and RPBE are such single points on r²SCAN+rVV10's structures, and not those methods' own minima or saddles. RPBE has no dispersion term, so can put a state that dispersion binds, as it does a large adsorbed molecule, far too high.", "search": "Paths were searched with the potential PET-MAD (PET-MAD-S 1.6, learned from r²SCAN without spin), with D3(BJ) added. From 2 choices of reacting atoms it relaxed 111 poses with the bonds half made, tried to climb from 16 of them to saddles, and drove the bonds from 10 other starts, and found 23 paths, repeats included. 3 of the lowest paths were then tried in DFT. The record gives one that runs downhill from the gas if there is one, and otherwise the lowest, preferring those without side reactions. Each saddle has a negative curvature in DFT, and was followed down on both sides. A lower path, or another reaction altogether, may exist. Any barrier between the gas and the path's start wasn't searched for in DFT.", "clusters": "A value “on a cluster” is the slab's in HSE06-D3(BJ), plus the named method's less HSE06-D3(BJ)'s on H15PSi6, which is cut from each structure around the reacting atoms, with H on its 10 cut bonds. A gas is its own cluster. Those runs are our DFT code's, all-electron and scalar-relativistic, with the functionals in x2c-TZVPPall with added diffuse functions, and with no counterpoise correction. CCSD(T) is on restricted Hartree–Fock orbitals, with a frozen core and frozen natural orbitals, in x2c-TZVPPall, and MP2 adds the step to x2c-QZVPPall with diffuse functions, without extrapolating. Whatever the cluster leaves out, such as most of a molecule's binding by dispersion, stays the hybrid's. As a test of the cut, the change from r²SCAN+rVV10 to HSE06-D3(BJ) in the barrier differs by 0.03 eV between cluster and slab, or 5% of that value.", "zero_point_terms": "They are harmonic, from the vibrations of 12 atoms at and around the reacting bonds, with all the others held. Each is for r²SCAN+rVV10's own states, and needn't suit a method whose value is between others.", "warnings": "The optimiser's points go through the program's interface for dynamics, which can warn of a trajectory's energy whenever the search jumps to an unrelated structure. A real change of electronic state at a given structure shows against its single point, and is then listed as a doubt."}, "known_errors": ["This sort of step missed our check against measurements. Against 3 measured activation energies of hydrides' and HCl's sticking on Si(001) and Ge(001), with zero-point terms added and the lowest of our mechanisms for each, r²SCAN+rVV10 was off by 0.33 eV on average (98% of their mean size), and too low in each. On the same structures the error was 0.26 eV (77%) in HSE06-D3(BJ), 0.21 eV (62%) in rev-vdW-DF2, 0.19 eV (57%) in RPBE. An apparent activation energy of sticking is only a rough measure of the saddle's energy from the gas.", "In 94 random steps of this kind, a second search with two to four times the tries found a path more than 0.1 eV lower, or one with no barrier, in 6, where barriers averaged 1.0 eV. Six slower ones hadn't ended, and neither search can find a mechanism that wasn't among its routes.", "On our structures, mostly of non-metals, VASP's single points repeated 133 of r²SCAN+rVV10's barriers to 0.008 eV on average (1% of their mean size), and 159 reaction energies to 0.012 eV (1%). A finer k-mesh moved such values by under 0.01 eV on average (under 1%), and by 0.17 eV at most.", "Energies are electronic ones, extrapolated to no smearing, with no zero-point, thermal or entropy terms and no spin–orbit coupling. They hold for this slab and coverage, and the slab's size wasn't varied for this case."], "reacting_bonds": {"site_and_mechanism": "PH₂ goes to a surface Si atom and H to the other", "bonds_to_form": ["P83–Si5", "H84–Si2"], "bonds_to_break": ["P83–H84"]}, "outcome": "One saddle was found on the path.", "values": [{"quantity": "barrier", "definition": "The energy of the saddle less that of the path's start.", "eV": {"r²SCAN+rVV10": 0.59, "CCSD(T) on a cluster": 0.79, "HSE06-D3(BJ)": 0.67, "rev-vdW-DF2": 0.58, "RPBE": 0.55, "ωB97M-V on a cluster": 0.88}, "agreement": "The slab's 3 methods with dispersion span 0.09 eV, or 15% of r²SCAN+rVV10's value.", "zero_point_term_to_add_eV": {"r²SCAN+rVV10": -0.11}}, {"quantity": "saddle's energy from the gas", "definition": "The energy of the saddle less that of the reactants apart. It's negative where the saddle lies below the gas's level.", "eV": {"r²SCAN+rVV10": -0.53, "CCSD(T) on a cluster": -0.27, "HSE06-D3(BJ)": -0.57, "rev-vdW-DF2": -0.39, "RPBE": 0.08, "ωB97M-V on a cluster": -0.21}, "agreement": "The slab's 3 methods with dispersion agree on the sign, and span 0.18 eV, or 34% of r²SCAN+rVV10's value. RPBE, without dispersion, has the opposite sign to r²SCAN+rVV10.", "zero_point_term_to_add_eV": {"r²SCAN+rVV10": 0.0}}, {"quantity": "reverse barrier", "definition": "The energy of the saddle less that of the path's end.", "eV": {"r²SCAN+rVV10": 1.92, "CCSD(T) on a cluster": 2.18, "HSE06-D3(BJ)": 1.93, "rev-vdW-DF2": 1.82, "RPBE": 1.82, "ωB97M-V on a cluster": 2.25}, "agreement": "The slab's 3 methods with dispersion span 0.11 eV, or 6% of r²SCAN+rVV10's value.", "zero_point_term_to_add_eV": {"r²SCAN+rVV10": -0.07}}, {"quantity": "adsorption energy", "definition": "The energy of the path's start less that of the reactants apart. It's negative where the gas binds. In that state Si5–P83 formed already, though none of the step's bonds has parted. Only places near the reacting sites were searched.", "eV": {"r²SCAN+rVV10": -1.12, "CCSD(T) on a cluster": -1.06, "HSE06-D3(BJ)": -1.24, "rev-vdW-DF2": -0.97, "RPBE": -0.47, "ωB97M-V on a cluster": -1.09}, "agreement": "The slab's 3 methods with dispersion agree on the sign, and span 0.27 eV, or 24% of r²SCAN+rVV10's value. RPBE, without dispersion, has the same sign as r²SCAN+rVV10.", "zero_point_term_to_add_eV": {"r²SCAN+rVV10": 0.11}}, {"quantity": "reaction energy", "definition": "The energy of the path's end less that of the reactants apart. It's negative where the step releases energy. The product is the minimum in which this path ends, and may not be the lowest.", "eV": {"r²SCAN+rVV10": -2.45, "CCSD(T) on a cluster": -2.46, "HSE06-D3(BJ)": -2.51, "rev-vdW-DF2": -2.21, "RPBE": -1.73, "ωB97M-V on a cluster": -2.46}, "agreement": "The slab's 3 methods with dispersion agree on the sign, and span 0.30 eV, or 12% of r²SCAN+rVV10's value. RPBE, without dispersion, has the same sign as r²SCAN+rVV10.", "zero_point_term_to_add_eV": {"r²SCAN+rVV10": 0.07}}], "rate_constants": {"about": "log₁₀ of rates in s⁻¹ over one saddle at one site, by harmonic transition-state theory. Each takes its method's energies, and r²SCAN+rVV10's quantum vibrations of the atoms that the zero-point terms cover, with those under 50 cm⁻¹ raised to that. The spread is that of the methods with dispersion. It isn't the whole error, since tunnelling, other paths, anharmonic motion and the other atoms' entropy are left out. None is given where a barrier is too low for the theory, or from a molecule that the method binds by under 3kT. They haven't been checked against measurements, and aren't rates of growth or etching.", "tables": [{"of": "From the gas over the saddle. It's for a free site and an ideal gas at 1 Torr, and holds while adsorbed molecules mostly desorb again. None is given where they would mostly fill the site.", "rates": [{"celsius": 400, "log10_per_second": {"r²SCAN+rVV10": null, "CCSD(T) on a cluster": 3.8, "HSE06-D3(BJ)": null, "rev-vdW-DF2": 4.7, "RPBE": 1.2, "ωB97M-V on a cluster": 3.3}}, {"celsius": 600, "log10_per_second": {"r²SCAN+rVV10": null, "CCSD(T) on a cluster": 3.5, "HSE06-D3(BJ)": null, "rev-vdW-DF2": 4.2, "RPBE": 1.4, "ωB97M-V on a cluster": 3.1}}, {"celsius": 800, "log10_per_second": {"r²SCAN+rVV10": 4.5, "CCSD(T) on a cluster": 3.3, "HSE06-D3(BJ)": 4.7, "rev-vdW-DF2": 3.9, "RPBE": 1.6, "ωB97M-V on a cluster": 3.0}, "spread_in_decades": 1.7}, {"celsius": 1000, "log10_per_second": {"r²SCAN+rVV10": 4.2, "CCSD(T) on a cluster": 3.2, "HSE06-D3(BJ)": 4.4, "rev-vdW-DF2": 3.7, "RPBE": 1.8, "ωB97M-V on a cluster": 3.0}, "spread_in_decades": 1.4}]}, {"of": "From the path's start over the saddle. The molecule can desorb instead, so this doesn't rank gases by how readily they react.", "rates": [{"celsius": 400, "log10_per_second": {"r²SCAN+rVV10": 9.0, "CCSD(T) on a cluster": 7.5, "HSE06-D3(BJ)": 8.4, "rev-vdW-DF2": 9.1, "RPBE": 9.3, "ωB97M-V on a cluster": 6.8}, "spread_in_decades": 2.3}, {"celsius": 600, "log10_per_second": {"r²SCAN+rVV10": 9.9, "CCSD(T) on a cluster": 8.7, "HSE06-D3(BJ)": 9.4, "rev-vdW-DF2": 10.0, "RPBE": 10.1, "ωB97M-V on a cluster": 8.2}, "spread_in_decades": 1.8}, {"celsius": 800, "log10_per_second": {"r²SCAN+rVV10": 10.4, "CCSD(T) on a cluster": 9.5, "HSE06-D3(BJ)": 10.1, "rev-vdW-DF2": 10.5, "RPBE": 10.6, "ωB97M-V on a cluster": 9.1}, "spread_in_decades": 1.4}, {"celsius": 1000, "log10_per_second": {"r²SCAN+rVV10": 10.8, "CCSD(T) on a cluster": 10.0, "HSE06-D3(BJ)": 10.5, "rev-vdW-DF2": 10.9, "RPBE": 11.0, "ωB97M-V on a cluster": 9.7}, "spread_in_decades": 1.2}]}, {"of": "Backwards from the path's end over the saddle.", "rates": [{"celsius": 400, "log10_per_second": {"r²SCAN+rVV10": -1.3, "CCSD(T) on a cluster": -3.2, "HSE06-D3(BJ)": -1.3, "rev-vdW-DF2": -0.5, "RPBE": -0.5, "ωB97M-V on a cluster": -3.7}, "spread_in_decades": 3.2}, {"celsius": 600, "log10_per_second": {"r²SCAN+rVV10": 2.0, "CCSD(T) on a cluster": 0.5, "HSE06-D3(BJ)": 1.9, "rev-vdW-DF2": 2.6, "RPBE": 2.6, "ωB97M-V on a cluster": 0.1}, "spread_in_decades": 2.5}, {"celsius": 800, "log10_per_second": {"r²SCAN+rVV10": 4.0, "CCSD(T) on a cluster": 2.8, "HSE06-D3(BJ)": 4.0, "rev-vdW-DF2": 4.5, "RPBE": 4.5, "ωB97M-V on a cluster": 2.4}, "spread_in_decades": 2.1}, {"celsius": 1000, "log10_per_second": {"r²SCAN+rVV10": 5.4, "CCSD(T) on a cluster": 4.4, "HSE06-D3(BJ)": 5.4, "rev-vdW-DF2": 5.8, "RPBE": 5.8, "ωB97M-V on a cluster": 4.1}, "spread_in_decades": 1.7}]}]}, "notes": ["HSE06-D3(BJ)'s values, and those on a cluster that build on them, are less sure, since the program warned of the saddle (dispersion reference change)."], "states": {"about": "All of these are r²SCAN+rVV10's, unless a key names another method. An atom's number is its place in the cell, and a bonded neighbour is any atom within about 1.3 times the sum of the covalent radii, which at a saddle can be a mere contact. Energies count from the surface before the step, with any arriving gas far away. An imaginary wavenumber is from DFT's curvature along a direction that the optimiser's model gave, so its size is a lower limit. Stiff vibrations are the harmonic ones above 1300 cm⁻¹, of the atoms around the reacting bonds alone. Bader's charges are left out where their basins were doubtful, and on a slab with covalent bonds between like atoms, where their signs can mislead. Löwdin's are on another scale, and are too positive by the electrons that their orbitals miss, as their mean shows. A slab's gap and edges are those of the whole thin slab at its k-points, surface states and underside included, so they aren't the material's own. Those points omit Γ, so they can overstate even the slab's gap, and serve only to compare states. Where a molecule has no bound empty level, its LUMO is a state of its box. The dipole is the whole cell's, and is positive where its positive end is on top.", "in_order": [{"state": "the surface before the step", "is": "a minimum", "stiff_vibrations_per_cm": [2136, 2160], "bonded_neighbours_Å": {"Si2": "Si5 2.28, Si4 2.37, Si14 2.41", "Si5": "Si2 2.28, Si17 2.32, Si3 2.34"}, "loewdin_charges_e": {"Si2": -0.14, "Si5": 0.22, "mean of all atoms": 0.04}, "gap_eV": {"r²SCAN+rVV10": 1.0, "HSE06-D3(BJ)": 1.41}, "band_edges_from_the_vacuum_eV": {"r²SCAN+rVV10": {"highest_filled": -5.14, "lowest_empty": -4.15}, "HSE06-D3(BJ)": {"highest_filled": -5.35, "lowest_empty": -3.94}}, "dipole_e_Å": -0.07}, {"state": "the arriving gas", "is": "a molecule of PH₃", "lengths_Å": {"P83–H84": 1.42}, "stiff_vibrations_per_cm": [2395, 2403, 2405], "bonded_neighbours_Å": {"P83": "H84 1.42, H85 1.42, H86 1.42", "H84": "P83 1.42"}, "loewdin_charges_e": {"P83": 0.06, "H84": 0.04, "mean of all atoms": 0.05}, "homo_lumo_gap_eV": {"r²SCAN+rVV10": 6.77, "HSE06-D3(BJ)": 6.92}}, {"state": "the path's start", "is": "a minimum", "energy_eV": -1.12, "lengths_Å": {"P83–Si5": 2.3, "H84–Si2": 3.67, "P83–H84": 1.41}, "stiff_vibrations_per_cm": [2094, 2132, 2414, 2465, 2478], "bonded_neighbours_Å": {"Si2": "Si5 2.35, Si14 2.37, Si4 2.37", "Si5": "P83 2.30, Si2 2.35, Si17 2.35, Si3 2.36", "P83": "H85 1.41, H84 1.41, H86 1.41, Si5 2.30", "H84": "P83 1.41"}, "loewdin_charges_e": {"Si2": -0.26, "Si5": 0.12, "P83": 0.46, "H84": 0.08, "mean of all atoms": 0.04}, "gap_eV": {"r²SCAN+rVV10": 1.73, "HSE06-D3(BJ)": 2.15}, "dipole_e_Å": 0.41}, {"state": "the saddle", "is": "a saddle", "energy_eV": -0.53, "lengths_Å": {"P83–Si5": 2.26, "H84–Si2": 2.06, "P83–H84": 1.59}, "angles_deg": {"H84–P83–Si5": 82, "P83–H84–Si2": 113}, "imaginary_wavenumber_per_cm": 891, "stiff_vibrations_per_cm": [1441, 2115, 2135, 2315, 2467], "bonded_neighbours_Å": {"Si2": "Si5 2.35, Si14 2.36, Si4 2.36", "Si5": "P83 2.26, Si17 2.32, Si3 2.35, Si2 2.35", "P83": "H85 1.41, H86 1.42, H84 1.59, Si5 2.26", "H84": "P83 1.59"}, "loewdin_charges_e": {"Si2": -0.19, "Si5": 0.11, "P83": 0.28, "H84": 0.06, "mean of all atoms": 0.04}, "gap_eV": {"r²SCAN+rVV10": 1.87, "HSE06-D3(BJ)": 2.27}, "dipole_e_Å": 0.26}, {"state": "the path's end", "is": "a minimum", "energy_eV": -2.45, "lengths_Å": {"P83–Si5": 2.28, "H84–Si2": 1.5, "P83–H84": 3.71}, "stiff_vibrations_per_cm": [2143, 2147, 2150, 2383, 2407], "bonded_neighbours_Å": {"Si2": "H84 1.50, Si14 2.34, Si5 2.34, Si4 2.35", "Si5": "P83 2.28, Si2 2.34, Si3 2.34, Si17 2.37", "P83": "H86 1.42, H85 1.42, Si5 2.28", "H84": "Si2 1.50"}, "loewdin_charges_e": {"Si2": 0.14, "Si5": 0.13, "P83": 0.0, "H84": -0.05, "mean of all atoms": 0.04}, "gap_eV": {"r²SCAN+rVV10": 2.05, "HSE06-D3(BJ)": 2.49}, "dipole_e_Å": -0.07}]}, "structures": {"about": "Positions in Å of the reacting groups and the atoms that hold them, with the vacuum along +z. The slab is periodic in its plane, so two bonded atoms may be printed a cell apart. The minima and saddles are r²SCAN+rVV10's.", "the path's start": "Si2 3.80 1.10 15.16; Si3 7.68 1.36 14.84; Si4 2.02 2.64 14.86; Si5 5.62 2.49 14.66; Si14 3.84 0.04 13.04; Si17 5.76 4.11 12.96; P83 5.59 3.49 16.73; H84 6.00 2.57 17.70; H85 4.30 3.84 17.17; H86 6.34 4.64 17.07", "the saddle": "Si2 3.85 1.21 15.05; Si3 7.69 1.35 14.83; Si4 1.99 2.66 14.87; Si5 5.71 2.60 14.67; Si14 3.83 0.00 13.02; Si17 5.77 4.15 12.94; P83 5.44 3.09 16.86; H84 4.70 1.69 16.86; H85 4.35 3.96 17.05; H86 6.43 3.74 17.65", "the path's end": "Si2 3.84 1.33 14.86; Si3 7.69 1.34 14.86; Si4 1.93 2.70 14.87; Si5 5.76 2.67 14.92; Si14 3.84 -0.02 12.95; Si17 5.76 4.08 13.02; P83 5.70 3.52 17.03; H84 3.82 0.46 16.08; H85 4.32 3.86 16.99; H86 6.12 4.84 16.73"}, "run_times": ["relaxations with the learned potential PET-MAD and D3(BJ) (82 atoms): 29 s on 8 vCPUs (AMD EPYC).", "search for the step's paths with the learned potential PET-MAD and D3(BJ) (86 atoms): 1,519 s on 16 vCPUs (AMD EPYC).", "r²SCAN+rVV10 relaxation in our DFT code, with the learned potential PET-MAD choosing the steps, 3 runs (82 to 86 atoms): 24 to 40 s each on 16 vCPUs (AMD EPYC).", "r²SCAN+rVV10 single point in our DFT code, with a search for lower electronic states, 6 runs (82 to 86 atoms): 46 to 81 s each on 16 vCPUs (AMD EPYC).", "r²SCAN+rVV10 relaxation of a molecule in our DFT code, with the learned potential PET-MAD choosing the steps, 2 runs (4 atoms): 12 to 22 s each on 8 vCPUs (AMD EPYC).", "r²SCAN+rVV10 single point of a molecule in our DFT code, with a search for lower electronic states (4 atoms): 16 s on 8 vCPUs (AMD EPYC).", "r²SCAN+rVV10 search for saddles and their ends in our DFT code, with the learned potential PET-MAD choosing the steps (86 atoms): 367 s on 16 vCPUs (AMD EPYC).", "rev-vdW-DF2 single point of a molecule in our DFT code, with a search for lower electronic states (4 atoms): 9 s on 8 vCPUs (AMD EPYC).", "RPBE single point of a molecule in our DFT code, with a search for lower electronic states (4 atoms): 6 s on 8 vCPUs (AMD EPYC).", "HSE06-D3(BJ) single point of a molecule in our DFT code, with a search for lower electronic states (4 atoms): 10 s on 8 vCPUs (AMD EPYC).", "rev-vdW-DF2 single point in our DFT code, with a search for lower electronic states (82 atoms): 43 s on 16 vCPUs (AMD EPYC).", "RPBE single point in our DFT code, with a search for lower electronic states (82 atoms): 32 s on 16 vCPUs (AMD EPYC).", "HSE06-D3(BJ) single point in our DFT code, with a search for lower electronic states (82 atoms): 18 s on one H200.", "rev-vdW-DF2 single points on 3 structures in our DFT code, with a search for lower electronic states (86 atoms): 96 s on 16 vCPUs (AMD EPYC).", "RPBE single points on 3 structures in our DFT code, with a search for lower electronic states (86 atoms): 83 s on 16 vCPUs (AMD EPYC).", "HSE06-D3(BJ) single points on 3 structures in our DFT code, with a search for lower electronic states (86 atoms): 37 s on one H200.", "r²SCAN+rVV10 force constants by finite differences in our DFT code, 4 runs (82 to 86 atoms): 259 to 415 s each on 16 vCPUs (AMD EPYC).", "r²SCAN+rVV10 force constants by finite differences in our DFT code (4 atoms): 36 s on 8 vCPUs (AMD EPYC).", "single points of a molecule or a capped cluster in HSE06-D3(BJ), ωB97M-V, r²SCAN+rVV10, in a triple-zeta basis, in our DFT code, 5 runs (4 to 22 atoms): 3 to 14 s each on 8 vCPUs (AMD EPYC).", "CCSD(T) of a molecule or a capped cluster in a triple-zeta basis, with MP2 in a quadruple-zeta one, in our DFT code, 4 runs (18 to 22 atoms): 45 to 104 s each on 16 vCPUs (AMD EPYC).", "CCSD(T) of a molecule or a capped cluster in a triple-zeta basis, with MP2 in a quadruple-zeta one, in our DFT code (4 atoms): 3 s on 8 vCPUs (AMD EPYC)."]}